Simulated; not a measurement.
{"formula": "YPdAs", "space_group": "P-62m", "property": "plasma frequency and Fermi velocity", "method": {"name": "r²SCAN", "program": "The DFT code and BoltzTraP2 26.3.1", "known_error": "In our tests on 28 metals, its plasma frequencies missed the measured ones by 13% in the median and were mostly too high, most of all in the magnets Fe and FeSn, at 1.7 and 2.6 times the measured."}, "notes": ["BoltzTraP2 interpolated the bands from 1610 irreducible k-points. The sums over the Fermi surface are at 300 K, without spin–orbit coupling. The plasma frequency is Drude's, unscreened. All electrons are taken to have one mean free path λ, which isn't calculated. Correlations that make electrons heavier are left out."], "caution": "Some of these results are doubtful; see the notes after them.", "values": {"plasma_frequency_eV": 1.29, "rms_fermi_velocity_1e5_m_per_s": 3.58, "resistivity_times_mean_free_path_1e-16_ohm_m2": 114, "lowest_plasma_frequency_eV": 1.0, "highest_plasma_frequency_eV": 1.73, "resistivity_times_mean_free_path_along_best_axis_1e-16_ohm_m2": 67.7, "resistivity_times_mean_free_path_along_worst_axis_1e-16_ohm_m2": 174}, "structure": {"cell": {"a": 7.081, "c": 4.008}, "sites": [["Y", "3f", 0.4018, 0, 0], ["Pd", "3g", 0.7345, 0, 0.5], ["As", "1a", 0, 0, 0], ["As", "2d", "1/3", "2/3", 0.5]], "relaxed_in": "r²SCAN", "starting_structure": "a calculated one from the Alexandria database"}, "ground_state": {"method": "r²SCAN", "program": "dft", "energy_above_hull_meV_per_atom": 13, "magnetic_order": "none"}, "notes_on_the_results": {"notes": ["The plasma frequency is 1.00 eV in the ab plane and 1.73 along c, with a root mean square of 1.29. On their own k-mesh, these sums have 0.096 states per eV and atom at the Fermi level.", "The resistivity times λ is 174 × 10⁻¹⁶ Ω m² in the ab plane and 67.7 along c, with a harmonic mean of 114.", "In this method it has few carriers, whose number rests on a slight overlap of the bands, so these figures are only rough.", "The remaining notes are on the crystal's structure and ground state.", "Another structure of this formula, one built by analogy with a form of TbPdAs, in space group Pnma, lies 13 meV per atom below the crystal."]}, "run_times": {"this_property": ["r²SCAN single point with band energies (9 atoms, 360 k-points, bands at 56 k-points): 22 s on 4 vCPUs (AMD EPYC).", "r²SCAN single point with band energies, 9 runs (9 atoms, 360 k-points): from 15 s (bands at 252 k-points) to 31 s (bands at 805 k-points) on 16 vCPUs (AMD EPYC), summing to 3.2 min.", "BoltzTraP2, band interpolation and Boltzmann transport, 5 runs (9 atoms, 5 bands): from 3 s (56 irreducible k-points) to 25 s (1,610 irreducible k-points) on 4 vCPUs (AMD EPYC), summing to 45 s.", "Together these used 56 vCPU-minutes."]}}